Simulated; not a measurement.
{"formula": "Nd(OH)2Cl", "space_group": "P2_1/m", "property": "phonon spectrum", "method": {"name": "harmonic phonons by finite displacements in r²SCAN", "program": "Our DFT code for the forces and phonopy 4.13 for the interpolation, with our own scripts for the force constants and sums", "known_error": "In our tests of r²SCAN on insulators without moments, the highest optical frequency at Γ, without any longitudinal shift, was typically 1.3% from the measured one (91 crystals) and the entropy at 298 K 1.2% (62), with nine in ten within about 6 and 4%, but one soft polar mode was 30% too low."}, "notes": ["The force constants are from frozen waves at 10 distinct wavevectors, on a superlattice that is at least 13 Å across.", "The LO–TO splitting is from Born charges and ε∞ found by perturbation theory in our DFT code with r²SCAN.", "The optical frequencies at Γ are without the shift of the longitudinal modes.", "The sums over the modes are given whether or not the crystal survives to each temperature, and leave out anharmonicity and thermal expansion.", "The sums also lack the part of the 4f electrons that are held in the core.", "An instability between the calculated wavevectors could be missed, as could a weak one to a uniform strain.", "The Debye temperature is that of a Debye spectrum with the same mean frequency, and can lie far from the usual one, which rests on the sound waves.", "The dispersion's lines are in the reciprocal axes of the conventional cell, and run from Γ up to the wave that doubles the primitive cell. A point with * is interpolated, which is least sure for the lowest branches, and can make a real mode imaginary. At ζ = 0 the longitudinal modes have their shift for that direction.", "Wavevectors q are in the reciprocal axes of the conventional cell.", "Our tests of these vibrations against measurement had no crystal with a partly filled 4f shell in the core.", "The remaining notes are on the crystal's structure and ground state.", "Nd is calculated as trivalent, with its 4f electrons held in the core, so their moment and levels are left out. Its PAW file is pslibrary's, regenerated with an added f projector that was set by agreement with VASP.", "The gap in r²SCAN is usually too narrow, but the 4f levels that are left out, above all Pr's and Tb's, can really lie inside a wide gap, and make the real one narrower still."], "structure": {"cell": {"a": 6.226, "b": 3.889, "c": 6.863, "beta": 113.37}, "sites": [["Nd", "2e", 0.188, 0.25, 0.3655], ["O", "2e", 0.0754, 0.25, 0.6654], ["O", "2e", 0.6008, 0.25, 0.419], ["H", "2e", 0.202, 0.25, 0.8041], ["H", "2e", 0.6128, 0.25, 0.2831], ["Cl", "2e", 0.747, 0.25, 0.9412]], "relaxed_in": "r²SCAN", "starting_structure": "a measured one from the Crystallography Open Database"}, "values": {"has_imaginary_modes": false, "highest_frequency_cm-1": 3770, "optical_frequencies_at_gamma_cm-1": [106, 114, 114, 141, 158, 159, 162, 171, 178, 265, 270, 274, 297, 315, 317, 335, 354, 366, 367, 403, 435, 532, 551, 680, 710, 713, 723, 725, 760, 3748, 3749, 3763, 3765], "highest_longitudinal_frequency_at_gamma_cm-1": 3770, "frequencies_at_zone_boundary_cm-1": {"q = (0, 0, 1/2)": [32, 57, 88, 89, 98, 111, 141, 154, 155, 172, 174, 213, 266, 269, 272, 300, 317, 321, 334, 353, 366, 387, 404, 454, 534, 550, 681, 713, 714, 723, 744, 757, 3750, 3751, 3767, 3767], "q = (1/2, 0, 1/2)": [49, 79, 89, 92, 111, 133, 134, 145, 149, 159, 161, 185, 262, 268, 282, 312, 314, 327, 337, 361, 378, 385, 420, 423, 540, 546, 685, 716, 719, 727, 748, 765, 3749, 3751, 3766, 3766], "q = (1/2, 0, 0)": [55, 66, 75, 92, 110, 122, 143, 154, 154, 159, 171, 179, 267, 270, 279, 314, 324, 327, 337, 349, 375, 383, 424, 428, 543, 543, 684, 717, 718, 739, 741, 767, 3749, 3750, 3763, 3765], "q = (0, 1/2, 1/2)": [86, 86, 119, 119, 130, 130, 155, 155, 168, 168, 175, 175, 247, 247, 296, 296, 315, 315, 336, 336, 394, 394, 408, 408, 584, 584, 641, 641, 754, 754, 778, 778, 3747, 3747, 3762, 3762], "q = (1/2, 1/2, 1/2)": [92, 92, 107, 107, 122, 122, 161, 161, 170, 170, 177, 177, 265, 265, 285, 285, 311, 311, 353, 353, 354, 354, 429, 429, 582, 582, 640, 640, 743, 743, 792, 792, 3748, 3748, 3762, 3762], "q = (0, 1/2, 0)": [92, 92, 117, 117, 130, 130, 160, 160, 173, 173, 175, 175, 249, 249, 295, 295, 310, 310, 340, 340, 396, 396, 408, 408, 586, 586, 644, 644, 749, 749, 780, 780, 3747, 3747, 3762, 3762], "q = (1/2, 1/2, 0)": [94, 94, 107, 107, 118, 118, 161, 161, 169, 169, 177, 177, 265, 265, 285, 285, 311, 311, 352, 352, 354, 354, 428, 428, 580, 580, 645, 645, 745, 745, 789, 789, 3748, 3748, 3763, 3763]}, "dispersion_cm-1": {"(ζ, 0, 0)": {"ζ = 0": [0, 0, 0, 114, 114, 124, 141, 158, 159, 162, 177, 178, 265, 270, 295, 297, 317, 335, 354, 367, 367, 379, 403, 438, 532, 551, 680, 713, 723, 725, 760, 762, 3749, 3750, 3763, 3765], "ζ = 1/4*": [31, 44, 53, 108, 108, 124, 143, 154, 155, 162, 177, 178, 265, 269, 287, 304, 324, 335, 338, 356, 375, 379, 414, 435, 535, 550, 683, 714, 722, 729, 753, 765, 3749, 3750, 3763, 3765], "ζ = 1/2": [55, 66, 75, 92, 110, 122, 143, 154, 154, 159, 171, 179, 267, 270, 279, 314, 324, 327, 337, 349, 375, 383, 424, 428, 543, 543, 684, 717, 718, 739, 741, 767, 3749, 3750, 3763, 3765]}, "(0, ζ, 0)": {"ζ = 0": [0, 0, 0, 106, 114, 114, 158, 159, 162, 168, 171, 178, 265, 274, 294, 315, 317, 335, 336, 354, 367, 367, 403, 435, 551, 641, 680, 710, 721, 723, 725, 760, 3748, 3749, 3763, 3765], "ζ = 1/4*": [59, 68, 101, 112, 117, 147, 151, 153, 165, 165, 168, 179, 263, 265, 286, 293, 312, 330, 339, 346, 377, 383, 403, 427, 567, 621, 649, 670, 735, 739, 758, 776, 3748, 3749, 3762, 3764], "ζ = 1/2": [92, 92, 117, 117, 130, 130, 160, 160, 173, 173, 175, 175, 249, 249, 295, 295, 310, 310, 340, 340, 396, 396, 408, 408, 586, 586, 644, 644, 749, 749, 780, 780, 3747, 3747, 3762, 3762]}, "(0, 0, ζ)": {"ζ = 0": [0, 0, 0, 107, 114, 114, 141, 158, 159, 162, 178, 231, 265, 270, 274, 297, 317, 317, 335, 354, 367, 386, 403, 455, 532, 551, 680, 710, 713, 723, 741, 760, 3749, 3751, 3765, 3769], "ζ = 1/4*": [23, 36, 59, 97, 108, 115, 141, 156, 157, 166, 177, 222, 265, 270, 273, 298, 317, 319, 334, 354, 366, 387, 403, 454, 533, 551, 681, 712, 713, 723, 742, 759, 3750, 3751, 3766, 3769], "ζ = 1/2": [32, 57, 88, 89, 98, 111, 141, 154, 155, 172, 174, 213, 266, 269, 272, 300, 317, 321, 334, 353, 366, 387, 404, 454, 534, 550, 681, 713, 714, 723, 744, 757, 3750, 3751, 3767, 3767]}}, "density_of_states": {"bin_width_cm-1": 200, "percent_of_modes": [33, 28, 11, 17, 0, 0, 0, 0, 0, 0, 0, 0, 0, 0, 0, 0, 0, 0, 11]}, "mean_frequency_cm-1": 725, "mean_frequency_by_element_cm-1": {"Nd": 135, "O": 404, "H": 1626, "Cl": 156}, "debye_temperature_of_the_mean_frequency_K": 1391, "widest_gap_cm-1": 2948, "branch_groups": [{"branches": 12, "range_cm-1": [0, 231], "kinetic_energy_percent": {"Cl": 48, "Nd": 45}}, {"branches": 12, "range_cm-1": [247, 455], "kinetic_energy_percent": {"O": 87}}, {"branches": 8, "range_cm-1": [532, 799], "kinetic_energy_percent": {"H": 93}}, {"branches": 2, "range_cm-1": [3747, 3752], "kinetic_energy_percent": {"H": 94}}, {"branches": 2, "range_cm-1": [3762, 3770], "kinetic_energy_percent": {"H": 94}}], "zero_point_energy_meV_per_atom": 134.9, "vibrational_free_energy_meV_per_atom": {"50 K": 135, "100 K": 133, "200 K": 124, "298 K": 107, "600 K": 25, "1000 K": -133}, "vibrational_entropy_J_per_K_mol_atoms": {"50 K": 1.5, "100 K": 5.2, "200 K": 12.8, "298 K": 19.0, "600 K": 32.3, "1000 K": 43.2}, "isochoric_heat_capacity_J_per_K_mol_atoms": {"50 K": 3.2, "100 K": 7.9, "200 K": 13.9, "298 K": 17.1, "600 K": 20.6, "1000 K": 21.9}, "isochoric_specific_heat_at_298_K_J_per_g_K": 0.481, "mean_on_site_force_constant_N_per_m": {"Nd": 208, "O": 372, "H": 281, "Cl": 56}, "rms_displacement_along_one_axis_at_298_K_Å": {"Nd": 0.08, "O": 0.093, "H": 0.168, "Cl": 0.11}, "rms_displacement_along_one_axis_at_0_K_Å": {"Nd": 0.034, "O": 0.06, "H": 0.144, "Cl": 0.058}, "rms_displacement_by_axis_at_298_K_Å": {"Nd": {"a": 0.079, "b": 0.068, "c": 0.086}, "O": {"a": 0.093, "b": 0.092, "c": 0.095}, "H": {"a": 0.174, "b": 0.192, "c": 0.14}, "Cl": {"a": 0.121, "b": 0.105, "c": 0.102}}}, "ground_state": {"method": "r²SCAN", "program": "our DFT code", "energy_above_hull_meV_per_atom": 0, "magnetic_order_without_4f_moments": "none"}, "notes_on_the_results": {"notes": ["The zone's boundary is listed only where a wave doubles the cell. The softest mode there has 79% of its kinetic energy on Nd and 18% on O, and moves the atoms mostly along a.", "The remaining notes are on the crystal's structure and ground state.", "An estimate puts this formula's other structure higher. It rests on a stored DFT result in VASP's r²SCAN, shifted by a fit to the scale of our DFT code's r²SCAN. Only the shift depends on a structure that a learned potential relaxed."]}, "run_times": {"this_property": ["Our DFT code, r²SCAN single point, 25 runs (12 atoms, 96 k-points): 11 to 21 s each on 4 vCPUs (AMD EPYC), summing to 7.4 min.", "Our DFT code, r²SCAN single point, 108 runs: from 8 s (24 atoms, 48 k-points) to 35 s (48 atoms, 24 k-points) on 16 vCPUs (AMD EPYC), summing to 28 min.", "Our DFT code, r²SCAN DFPT permittivity and Born charges with their ground state (12 atoms, 60 k-points, 144-point k-mesh for the field's response in a reduced basis, 600-point k-mesh for the sum of the electric susceptibility): 55 s on 16 vCPUs (AMD EPYC).", "phonopy, phonon spectrum and thermal properties from given force constants (12 atoms): 12 s on 4 vCPUs (Intel Xeon).", "phonopy, phonon density of states from given force constants (12 atoms): 5 s on 4 vCPUs (Intel Xeon).", "phonopy, phonon dispersion from given force constants (12 atoms): 2 s on 4 vCPUs (Intel Xeon).", "Together these used 8.2 vCPU-hours."]}}